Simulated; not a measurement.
{"formula": "BaPTe3", "space_group": "P2_1/c", "property": "large polarons", "method": {"name": "r²SCAN+rVV10, by Fröhlich's model and Feynman's solution of it, from the band masses, the Born charges and the vibrations at Γ, with the response to a field in r²SCAN", "program": "dft", "known_error": "In our tests on six simple semiconductors and halides, the electrons' coupling lay within 20% of the value that follows from measurements in five (listed by Devreese, arXiv:cond-mat/0004497) and was half of it in CuCl (whose measured phonon we took from memory), and holes, edges of d or f bands and compounds of Pb, Bi or Po weren't tested."}, "notes": ["Spin–orbit coupling is left out. Where an edge is made of the levels of Te, other than s levels, it can change that carrier's mass severalfold, and the other values change with the mass.", "Masses are in electron masses, at the polar phonons' energy from each band edge, and α is the Fröhlich coupling. The model leaves out short-range forces, which can trap a carrier whatever its α.", "Here k is in the reciprocal vectors of the cell that is given.", "The remaining notes are on the crystal's structure and ground state.", "The gap in r²SCAN+rVV10 is typically 20 to 30% too narrow, by our tests."], "caution": "Some of these results are doubtful; see the notes after them.", "values": {"electron_frohlich_coupling": 0.876, "electron_polaron_binding_meV": 11, "electron_polaron_mass_m_e": 0.67, "hole_frohlich_coupling": null, "hole_polaron_binding_meV": null, "hole_polaron_mass_m_e": null, "mean_longitudinal_polar_phonon_meV": 12}, "structure": {"cell": {"a": 7.745, "b": 8.346, "c": 13.169, "beta": 124.66}, "sites": [["Ba", "4e", 0.2212, 0.0903, 0.2531], ["P", "4e", 0.1023, 0.6046, 0.0579], ["Te", "4e", 0.1449, 0.1991, 0.9597], ["Te", "4e", 0.2718, 0.7159, 0.9617], ["Te", "4e", 0.3493, 0.5023, 0.2667]], "relaxed_in": "r²SCAN+rVV10", "starting_structure": "a calculated one from the Alexandria database"}, "ground_state": {"method": "r²SCAN+rVV10", "program": "dft", "energy_above_hull_meV_per_atom": 16, "magnetic_order": "none"}, "notes_on_the_results": {"notes": ["ε∞ is 8.36 and ε₀ is 11.7, and 1/ε∞ − 1/ε₀, as a mean over directions, is 0.0338. The longitudinal polar modes that screen most lie between 7 and 16 meV.", "Electrons, at a point near k = (0.24, 0.32, −0.67): the conductivity mass is 0.57, and α uses ⟨√m⟩² = 0.58. Summed over the polar modes, α is 0.88, and with a mean phonon of 12 meV the length √(ħ/2mω) is 23.0 Å. The polaron is bound by 11.0 meV, and its mass is 0.67.", "Holes, at the zone-boundary point k = (0.5, 0, 0): the conductivity mass is 0.82, and α uses ⟨√m⟩² = 0.91. Summed over the polar modes, α is 1.11, and with a mean phonon of 12 meV the length √(ħ/2mω) is 18.4 Å. The polaron is bound by 13.9 meV, and its mass is 1.0. With the band's anisotropy, the coupling is taken to add to the polaron's mass as α = 1.24 would in a round band. By direction and band, the masses run from about 0.48 to 2.2 or more, so one mass stands for them only roughly. None of these numbers for the holes counts as a value, since in r²SCAN+rVV10 another valley at the zone-boundary point k = (0.5, 0.5, −0.5), or a flat stretch of the band, lies within 0.05 eV of their edge, and the model leaves that out.", "With so narrow a calculated gap, ε∞ and a light band's mass can be far off, and the polarons' values with them."]}, "run_times": {"this_property": ["r²SCAN+rVV10 finite-difference Γ-point phonons with their ground state (20 atoms, 36 k-points): 3.6 min on 16 vCPUs (AMD EPYC).", "r²SCAN DFPT permittivity and Born charges with their ground state (20 atoms, 36 k-points, further k-points of its own for the field's response): 81 s on 16 vCPUs (Intel Xeon).", "r²SCAN+rVV10 single point with band energies, 5 runs (20 atoms, 18 k-points): from 14 s (bands at 14 k-points) to 1.7 min (bands at 392 k-points) on 16 vCPUs (Intel Xeon), summing to 3.5 min.", "Together these used 2.2 vCPU-hours."]}}